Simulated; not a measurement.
{"formula": "NiIr3Si2", "space_group": "P-4m2", "property": "Bader charges", "method": {"name": "r²SCAN, with Bader's analysis of the density", "program": "our DFT code", "known_error": "In our tests on over 100 crystals, our DFT code's and VASP's mean charges of an element differed by 0.01 e in the median, and by about 0.3 e at most, in perchlorates, where our DFT code's match a calculation with all the electrons."}, "notes": ["Sites are numbered by element in the order of the structure's list, and are given only where an element's atoms differ by 0.05 e or more.", "A Bader charge is not an oxidation state: in a salt it's usually smaller, and in an alloy it also counts how the atoms share the space.", "Our own script averages the atoms' charges, and gives any maximum of the density on a bond between two like atoms of a non-metal or metalloid to those atoms.", "Electrons between the atoms, as in an electride, count as an atom's unless the density has a maximum there.", "The values leave out spin–orbit coupling."], "values": {"mean_charges_e": {"Ni": 0.04, "Ir": -1.13, "Si": 1.68}, "charges_of_unlike_sites_e": {"Ir1": -1.29, "Ir2": -0.98, "Ir3": -1.12}, "mean_basin_volumes_Å3": {"Ni": 11.9, "Ir": 19.6, "Si": 7.1}}, "structure": {"cell": {"a": 3.913, "c": 5.553}, "sites": [["Ni", "1a", 0, 0, 0], ["Ir", "1b", 0.5, 0.5, 0], ["Ir", "1c", 0.5, 0.5, 0.5], ["Ir", "1d", 0, 0, 0.5], ["Si", "2g", 0, 0.5, 0.248]], "relaxed_in": "r²SCAN", "starting_structure": "a calculated one from the Open Quantum Materials Database"}, "ground_state": {"method": "r²SCAN", "program": "our DFT code", "energy_above_hull_meV_per_atom": 34, "magnetic_order": "none"}, "run_times": {"this_property": ["Our DFT code, r²SCAN single point with Bader charges (6 atoms, 972 k-points): 42 s on 4 vCPUs (AMD EPYC)."]}}